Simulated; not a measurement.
{"formula": "RbUF5", "space_group": "P2_1/c", "property": "orbital make-up of the electronic states", "method": {"name": "r²SCAN+U (U = 1 eV on uranium), with Löwdin's projections of the states", "program": "dft", "known_error": "We haven't tested it with a U on an f shell, and without a U another choice of orbitals often changes a share by 10 to 60% of itself, and typically moves a centre by 0.1 eV, or by 0.3 for an early metal's d and 0.7 for a metal's p."}, "notes": ["The DFT code projects the states on free atoms' orbitals, made orthogonal by Löwdin's method, and our own script averages over energy, so counts and shares are approximate.", "A shell's centre is the mean energy of the middle 80% of its filled states, over all its element's atoms, and its marks are the means around their 10% and 90% points. Its count includes its share of the bonds, so a formally empty shell has one too.", "What a shell has below the lowest energy that is counted, as in the 2s bands of N, O and F, is left out, so its count can be short.", "Energies are from the valence-band top, and states are counted down to −12 eV, or −17 for Rb 4p. A shell may have gaps between its marks, so its centre is a mean and needn't be a level. Weight in a distant band can pull a mark far out, and the centre too.", "The U lowers the filled states of the shell that it acts on and raises the empty ones, so these figures depend on its size.", "In reality the 5f states of U are much changed by spin–orbit coupling and by correlation, which are left out, so their figures are only a rough guide.", "The shares of the highest filled and the lowest empty state are means over any states that are degenerate with them. Those within 0.3 eV can differ, since a flatter band nearby can outweigh that state.", "The rest of the states lies in shells that aren't named, such as most elements' outer s, or in no orbital, as between the atoms. Most metals' empty p shells aren't projected on, so their neighbours' counts and shares take in part of that weight.", "The d shell of U is wide enough to take in part of the neighbours' states, so its weight in the filled states can be too high.", "These states are calculated without spin–orbit coupling, which would split Rb 4p.", "The remaining notes are on the crystal's structure and ground state.", "The ground state's moments on uranium are the spins alone, without the orbital moments that spin–orbit coupling brings. The real moments on uranium, and their order, may be quite different, or they may vanish.", "In our tests on UO₂, CeO₂ and CeF₃, the gap in r²SCAN+U was about 1 to 3 eV too narrow (against the measured gaps in Chen and Kaltsoyannis, J. Phys. Chem. C 126, 11426, 2022; Lukens et al., Chemical Science, 2023; and Itoh et al., Journal of Luminescence, 2009).", "With spin–orbit coupling a gap in r²SCAN+U is usually too narrow, so it needn't be nearer the real one than the gap without.", "r²SCAN+U can choose the wrong magnetic order, or give one to a crystal that really has none."], "caution": "The crystal's structure or ground state is in some doubt; see the notes after the results.", "structure": {"cell": {"a": 8.174, "b": 13.83, "c": 8.259, "beta": 100.62}, "sites": [["Rb", "4e", 0.2136, 0.0174, 0.3009], ["Rb", "4e", 0.285, 0.0123, 0.7788], ["U", "4e", 0.0634, 0.7496, 0.5606], ["U", "4e", 0.4948, 0.7498, 0.4253], ["F", "4e", 0.0486, 0.5944, 1.0312], ["F", "4e", 0.0285, 0.1078, 0.8956], ["F", "4e", 0.0264, 0.1933, 0.2072], ["F", "4e", 0.2164, 0.6907, 0.8317], ["F", "4e", 0.2191, 0.2216, 0.5074], ["F", "4e", 0.2827, 0.6496, 0.5015], ["F", "4e", 0.3432, 0.6863, 0.1588], ["F", "4e", 0.4054, 0.2046, 0.8052], ["F", "4e", 0.4173, 0.1038, 0.1023], ["F", "4e", 0.4842, 0.0944, 0.5554]], "relaxed_in": "r²SCAN+U (U = 1 eV on uranium)", "starting_structure": "a measured one from the Crystallography Open Database"}, "values": {"filled_shells": {"Rb 4p": {"electrons_per_atom": 6.0, "centre_eV": -9.79, "lower_mark_eV": -10.0, "upper_mark_eV": -9.5}, "U 6d": {"electrons_per_atom": 1.1, "centre_eV": -5.7, "lower_mark_eV": -6.4, "upper_mark_eV": -4.5}, "U 5f": {"electrons_per_atom": 2.6, "centre_eV": -1.11, "lower_mark_eV": -5.0, "upper_mark_eV": -0.1}, "F 2p": {"electrons_per_atom": 5.5, "centre_eV": -4.58, "lower_mark_eV": -6.0, "upper_mark_eV": -3.6}}, "shares_within_0.3_eV_of_the_valence_band_top_percent": {"U 5f": 93, "F 2p": 6, "the rest": 1}, "shares_within_0.3_eV_of_the_conduction_band_bottom_percent": {"U 5f": 92, "F 2p": 6, "U 6d": 1, "the rest": 1}, "shares_of_the_highest_filled_state_percent": {"U 5f": 91, "F 2p": 8, "U 6d": 1, "the rest": 1}, "shares_of_the_lowest_empty_state_percent": {"U 5f": 93, "F 2p": 5, "U 6d": 1, "the rest": 1}, "other_spins_edge_below_the_valence_band_top_eV": 3.31, "other_spins_edge_above_the_conduction_band_bottom_eV": 0.93, "top_and_bottom_have_opposite_spins": false}, "ground_state": {"method": "r²SCAN+U", "program": "dft", "energy_above_hull_meV_per_atom": 0, "magnetic_order": "ferromagnetic", "kind_of_order_is_decided_in_this_method": false}, "notes_on_the_results": {"notes": ["The highest energy at which Rb 4p holds most of the states is −9.59 eV, and the next band begins 3.10 eV above that.", "The remaining notes are on the crystal's structure and ground state.", "The magnetic order is undecided, since the lowest states are too close to rank with confidence.", "The electrons with a U may settle in several states, and this is the lowest that a search found in this cell.", "The ground state's band edges weren't searched for again with spin–orbit coupling, so its gap with that may be too wide."]}, "run_times": {"this_property": ["r²SCAN+U single point with density of states (56 atoms, 3×3×3 k-mesh, 196-point k-mesh for the density of states, spin-polarised): 10 min on 16 vCPUs (AMD EPYC)."]}}